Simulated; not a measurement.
{"formula": "Sr2MnWO6", "space_group": "P2_1/c", "property": "shifts of the vibrations at Γ with pressure", "method": {"name": "harmonic modes at Γ, from force constants by displacements in r²SCAN+U, in cells with 2% less and more volume, with the shape and atoms relaxed, in the same magnetic order", "program": "The DFT code, with our own scripts for the modes and their slopes", "known_error": "We haven't tested a magnet's slopes against measurement, but in 14 insulators without moments, half of 62 measured slopes, all under 10 cm⁻¹ per GPa, were met within 0.4."}, "notes": ["A Grüneisen parameter is −d ln ν/d ln V, and a slope is that times the frequency over the bulk modulus, both at zero pressure and 0 K.", "In our tests, two codes' Grüneisen parameters differed by up to 0.15 for lines above 170 cm⁻¹, and mostly by up to 0.4 for those from 90 to 150, and none under 90 was compared. For a line near 90 cm⁻¹ that pressure softens fast, they were −5.9 and −4.4.", "Polar modes are taken at their transverse frequencies.", "The cell's angles change too, so the axes' changes needn't add up to the volume's.", "The values leave out spin–orbit coupling.", "The remaining notes are on the crystal's structure and ground state.", "In our tests on oxides of divalent Mn or Ni, the gap in r²SCAN with a U was mostly too narrow, by up to 1.8 eV.", "r²SCAN+U can choose the wrong magnetic order, or give one to a crystal that really has none."], "caution": "The crystal's structure or ground state is in some doubt; see the notes after the results.", "structure": {"cell": {"a": 5.679, "b": 5.694, "c": 9.819, "beta": 125.24}, "sites": [["Sr", "4e", 0.2543, 0.028, 0.7495], ["Mn", "2a", 0, 0, 0], ["W", "2d", 0.5, 0, 0.5], ["O", "4e", 0.2006, 0.0135, 0.2648], ["O", "4e", 0.2665, 0.7041, 0.0325], ["O", "4e", 0.3332, 0.2323, 0.0347]], "relaxed_in": "r²SCAN+U (U = 1.7 eV on Mn and 3 eV on W)", "starting_structure": "a measured one from the Crystallography Open Database"}, "values": {"highest_mode_slope_cm-1_per_GPa": 4.6, "highest_mode_gruneisen_parameter": 0.79, "least_gruneisen_parameter_of_modes_from_50_cm-1": 0.16, "modes": [{"frequency_cm-1": 81, "symmetry": "Au", "allowed_in": "infrared", "gruneisen_parameter": 1.2, "slope_cm-1_per_GPa": 0.7, "kinetic_energy_and_motion": "Sr 46%, W 41%"}, {"frequency_cm-1": 86, "symmetry": "Bu", "allowed_in": "infrared", "gruneisen_parameter": 0.9, "slope_cm-1_per_GPa": 0.6, "kinetic_energy_and_motion": "Sr 53%, W 40%"}, {"frequency_cm-1": 91, "symmetry": "Ag", "allowed_in": "Raman", "gruneisen_parameter": 1.1, "slope_cm-1_per_GPa": 0.7, "kinetic_energy_and_motion": "Sr 70%, O 30%"}, {"frequency_cm-1": 100, "symmetry": "Au", "allowed_in": "infrared", "gruneisen_parameter": 1.7, "slope_cm-1_per_GPa": 1.2, "kinetic_energy_and_motion": "Sr 86%"}, {"frequency_cm-1": 108, "symmetry": "Bg", "allowed_in": "Raman", "gruneisen_parameter": 1.0, "slope_cm-1_per_GPa": 0.8, "kinetic_energy_and_motion": "Sr 70%, O 30%"}, {"frequency_cm-1": 109, "symmetry": "Ag", "allowed_in": "Raman", "gruneisen_parameter": 1.9, "slope_cm-1_per_GPa": 1.5, "kinetic_energy_and_motion": "Sr 53%, O 47%"}, {"frequency_cm-1": 117, "symmetry": "Bu", "allowed_in": "infrared", "gruneisen_parameter": 2.0, "slope_cm-1_per_GPa": 1.6, "kinetic_energy_and_motion": "Sr 31%, Mn 25%, W 24%"}, {"frequency_cm-1": 121, "symmetry": "Bg", "allowed_in": "Raman", "gruneisen_parameter": 0.4, "slope_cm-1_per_GPa": 0.4, "kinetic_energy_and_motion": "O 68%, Sr 32%; turns WO₆ groups"}, {"frequency_cm-1": 124, "symmetry": "Au", "allowed_in": "infrared", "gruneisen_parameter": 1.3, "slope_cm-1_per_GPa": 1.2, "kinetic_energy_and_motion": "W 45%, Mn 23%, Sr 21%"}, {"frequency_cm-1": 129, "symmetry": "Au", "allowed_in": "infrared", "gruneisen_parameter": 1.4, "slope_cm-1_per_GPa": 1.3, "kinetic_energy_and_motion": "W 43%, Mn 22%, Sr 21%"}, {"frequency_cm-1": 130, "symmetry": "Bg", "allowed_in": "Raman", "gruneisen_parameter": 0.6, "slope_cm-1_per_GPa": 0.6, "kinetic_energy_and_motion": "O 72%, Sr 28%; turns WO₆ groups"}, {"frequency_cm-1": 134, "symmetry": "Bu", "allowed_in": "infrared", "gruneisen_parameter": 2.8, "slope_cm-1_per_GPa": 2.7, "kinetic_energy_and_motion": "Sr 58%, W 19%, O 17%"}, {"frequency_cm-1": 136, "symmetry": "Ag", "allowed_in": "Raman", "gruneisen_parameter": 2.3, "slope_cm-1_per_GPa": 2.2, "kinetic_energy_and_motion": "Sr 96%"}, {"frequency_cm-1": 142, "symmetry": "Au", "allowed_in": "infrared", "gruneisen_parameter": 2.2, "slope_cm-1_per_GPa": 2.2, "kinetic_energy_and_motion": "Sr 60%, O 16%"}, {"frequency_cm-1": 144, "symmetry": "Bg", "allowed_in": "Raman", "gruneisen_parameter": 2.0, "slope_cm-1_per_GPa": 2.0, "kinetic_energy_and_motion": "Sr 78%, O 22%"}, {"frequency_cm-1": 149, "symmetry": "Bu", "allowed_in": "infrared", "gruneisen_parameter": 2.2, "slope_cm-1_per_GPa": 2.4, "kinetic_energy_and_motion": "Sr 59%, W 19%, O 15%"}, {"frequency_cm-1": 167, "symmetry": "Bg", "allowed_in": "Raman", "gruneisen_parameter": 1.8, "slope_cm-1_per_GPa": 2.2, "kinetic_energy_and_motion": "Sr 78%, O 22%"}, {"frequency_cm-1": 167, "symmetry": "Ag", "allowed_in": "Raman", "gruneisen_parameter": 1.8, "slope_cm-1_per_GPa": 2.2, "kinetic_energy_and_motion": "Sr 71%, O 29%"}, {"frequency_cm-1": 184, "symmetry": "Au", "allowed_in": "infrared", "gruneisen_parameter": 2.44, "slope_cm-1_per_GPa": 3.2, "kinetic_energy_and_motion": "Mn 66%, O 25%"}, {"frequency_cm-1": 195, "symmetry": "Bu", "allowed_in": "infrared", "gruneisen_parameter": 2.63, "slope_cm-1_per_GPa": 3.7, "kinetic_energy_and_motion": "Mn 71%, O 26%"}, {"frequency_cm-1": 199, "symmetry": "Bu", "allowed_in": "infrared", "gruneisen_parameter": 2.19, "slope_cm-1_per_GPa": 3.1, "kinetic_energy_and_motion": "Mn 61%, O 29%"}, {"frequency_cm-1": 201, "symmetry": "Bu", "allowed_in": "infrared", "gruneisen_parameter": 2.84, "slope_cm-1_per_GPa": 4.1, "kinetic_energy_and_motion": "Mn 64%, O 23%"}, {"frequency_cm-1": 202, "symmetry": "Au", "allowed_in": "infrared", "gruneisen_parameter": 1.97, "slope_cm-1_per_GPa": 2.9, "kinetic_energy_and_motion": "O 50%, Mn 43%"}, {"frequency_cm-1": 206, "symmetry": "Au", "allowed_in": "infrared", "gruneisen_parameter": 2.28, "slope_cm-1_per_GPa": 3.4, "kinetic_energy_and_motion": "Mn 65%, O 30%"}, {"frequency_cm-1": 209, "symmetry": "Ag", "allowed_in": "Raman", "gruneisen_parameter": 1.0, "slope_cm-1_per_GPa": 1.5, "kinetic_energy_and_motion": "O 95%; turns WO₆ groups"}, {"frequency_cm-1": 232, "symmetry": "Au", "allowed_in": "infrared", "gruneisen_parameter": 0.63, "slope_cm-1_per_GPa": 1.0, "kinetic_energy_and_motion": "O 81%; bends WO₆ groups"}, {"frequency_cm-1": 234, "symmetry": "Ag", "allowed_in": "Raman", "gruneisen_parameter": 1.93, "slope_cm-1_per_GPa": 3.2, "kinetic_energy_and_motion": "O 94%; turns WO₆ groups"}, {"frequency_cm-1": 242, "symmetry": "Au", "allowed_in": "infrared", "gruneisen_parameter": 1.53, "slope_cm-1_per_GPa": 2.7, "kinetic_energy_and_motion": "O 61%, Mn 16%; bends WO₆ groups"}, {"frequency_cm-1": 243, "symmetry": "Bu", "allowed_in": "infrared", "gruneisen_parameter": 0.52, "slope_cm-1_per_GPa": 0.9, "kinetic_energy_and_motion": "O 84%; bends WO₆ groups"}, {"frequency_cm-1": 253, "symmetry": "Bg", "allowed_in": "Raman", "gruneisen_parameter": 1.97, "slope_cm-1_per_GPa": 3.6, "kinetic_energy_and_motion": "O 88%; turns WO₆ groups"}, {"frequency_cm-1": 258, "symmetry": "Bu", "allowed_in": "infrared", "gruneisen_parameter": 0.53, "slope_cm-1_per_GPa": 1.0, "kinetic_energy_and_motion": "O 79%; bends WO₆ groups"}, {"frequency_cm-1": 284, "symmetry": "Au", "allowed_in": "infrared", "gruneisen_parameter": 1.75, "slope_cm-1_per_GPa": 3.6, "kinetic_energy_and_motion": "O 85%; bends WO₆ groups"}, {"frequency_cm-1": 292, "symmetry": "Au", "allowed_in": "infrared", "gruneisen_parameter": 0.29, "slope_cm-1_per_GPa": 0.6, "kinetic_energy_and_motion": "O 47%, W 40%; bends WO₆ groups"}, {"frequency_cm-1": 296, "symmetry": "Bu", "allowed_in": "infrared", "gruneisen_parameter": 1.24, "slope_cm-1_per_GPa": 2.6, "kinetic_energy_and_motion": "O 62%, W 21%, Mn 16%; bends WO₆ groups"}, {"frequency_cm-1": 309, "symmetry": "Bu", "allowed_in": "infrared", "gruneisen_parameter": 0.97, "slope_cm-1_per_GPa": 2.1, "kinetic_energy_and_motion": "O 70%, W 23%; bends WO₆ groups"}, {"frequency_cm-1": 318, "symmetry": "Bu", "allowed_in": "infrared", "gruneisen_parameter": 0.97, "slope_cm-1_per_GPa": 2.2, "kinetic_energy_and_motion": "O 68%, W 23%; bends WO₆ groups"}, {"frequency_cm-1": 364, "symmetry": "Bu", "allowed_in": "infrared", "gruneisen_parameter": 0.16, "slope_cm-1_per_GPa": 0.4, "kinetic_energy_and_motion": "O 73%, W 16%; bends WO₆ groups"}, {"frequency_cm-1": 375, "symmetry": "Au", "allowed_in": "infrared", "gruneisen_parameter": 0.6, "slope_cm-1_per_GPa": 1.6, "kinetic_energy_and_motion": "O 76%, W 15%; bends WO₆ groups"}, {"frequency_cm-1": 387, "symmetry": "Ag", "allowed_in": "Raman", "gruneisen_parameter": 0.28, "slope_cm-1_per_GPa": 0.8, "kinetic_energy_and_motion": "O 100%; bends WO₆ groups"}, {"frequency_cm-1": 411, "symmetry": "Bg", "allowed_in": "Raman", "gruneisen_parameter": 0.63, "slope_cm-1_per_GPa": 1.9, "kinetic_energy_and_motion": "O 99%; bends WO₆ groups"}, {"frequency_cm-1": 432, "symmetry": "Bg", "allowed_in": "Raman", "gruneisen_parameter": 0.45, "slope_cm-1_per_GPa": 1.4, "kinetic_energy_and_motion": "O 100%; bends WO₆ groups"}, {"frequency_cm-1": 435, "symmetry": "Au", "allowed_in": "infrared", "gruneisen_parameter": 0.64, "slope_cm-1_per_GPa": 2.0, "kinetic_energy_and_motion": "O 87%; bends WO₆ groups"}, {"frequency_cm-1": 440, "symmetry": "Ag", "allowed_in": "Raman", "gruneisen_parameter": 0.65, "slope_cm-1_per_GPa": 2.0, "kinetic_energy_and_motion": "O 100%; bends WO₆ groups"}, {"frequency_cm-1": 445, "symmetry": "Ag", "allowed_in": "Raman", "gruneisen_parameter": 0.69, "slope_cm-1_per_GPa": 2.2, "kinetic_energy_and_motion": "O 100%; bends WO₆ groups"}, {"frequency_cm-1": 466, "symmetry": "Bg", "allowed_in": "Raman", "gruneisen_parameter": 0.72, "slope_cm-1_per_GPa": 2.4, "kinetic_energy_and_motion": "O 100%; bends WO₆ groups"}, {"frequency_cm-1": 570, "symmetry": "Bu", "allowed_in": "infrared", "gruneisen_parameter": 1.49, "slope_cm-1_per_GPa": 6.1, "kinetic_energy_and_motion": "O 95%; stretches W–O antisymmetrically"}, {"frequency_cm-1": 571, "symmetry": "Ag", "allowed_in": "Raman", "gruneisen_parameter": 1.65, "slope_cm-1_per_GPa": 6.8, "kinetic_energy_and_motion": "O 100%; stretches W–O antisymmetrically"}, {"frequency_cm-1": 574, "symmetry": "Bg", "allowed_in": "Raman", "gruneisen_parameter": 1.58, "slope_cm-1_per_GPa": 6.5, "kinetic_energy_and_motion": "O 100%; stretches W–O antisymmetrically"}, {"frequency_cm-1": 575, "symmetry": "Ag", "allowed_in": "Raman", "gruneisen_parameter": 1.59, "slope_cm-1_per_GPa": 6.6, "kinetic_energy_and_motion": "O 100%; stretches W–O antisymmetrically"}, {"frequency_cm-1": 577, "symmetry": "Au", "allowed_in": "infrared", "gruneisen_parameter": 1.43, "slope_cm-1_per_GPa": 5.9, "kinetic_energy_and_motion": "O 97%; stretches W–O antisymmetrically"}, {"frequency_cm-1": 582, "symmetry": "Au", "allowed_in": "infrared", "gruneisen_parameter": 1.51, "slope_cm-1_per_GPa": 6.3, "kinetic_energy_and_motion": "O 95%; stretches W–O antisymmetrically"}, {"frequency_cm-1": 586, "symmetry": "Bu", "allowed_in": "infrared", "gruneisen_parameter": 1.46, "slope_cm-1_per_GPa": 6.1, "kinetic_energy_and_motion": "O 97%; stretches W–O antisymmetrically"}, {"frequency_cm-1": 591, "symmetry": "Bu", "allowed_in": "infrared", "gruneisen_parameter": 1.46, "slope_cm-1_per_GPa": 6.2, "kinetic_energy_and_motion": "O 97%; stretches W–O antisymmetrically"}, {"frequency_cm-1": 599, "symmetry": "Au", "allowed_in": "infrared", "gruneisen_parameter": 1.38, "slope_cm-1_per_GPa": 5.9, "kinetic_energy_and_motion": "O 92%; stretches W–O antisymmetrically"}, {"frequency_cm-1": 714, "symmetry": "Bg", "allowed_in": "Raman", "gruneisen_parameter": 1.08, "slope_cm-1_per_GPa": 5.5, "kinetic_energy_and_motion": "O 99%; stretches W–O antisymmetrically"}, {"frequency_cm-1": 800, "symmetry": "Bg", "allowed_in": "Raman", "gruneisen_parameter": 0.78, "slope_cm-1_per_GPa": 4.5, "kinetic_energy_and_motion": "O 100%; stretches W–O symmetrically"}, {"frequency_cm-1": 814, "symmetry": "Ag", "allowed_in": "Raman", "gruneisen_parameter": 0.79, "slope_cm-1_per_GPa": 4.6, "kinetic_energy_and_motion": "O 100%; stretches W–O symmetrically"}], "bulk_modulus_GPa": 139, "percent_change_of_axes_for_1_percent_of_volume": {"a": 0.29, "b": 0.39, "c": 0.31}}, "ground_state": {"method": "r²SCAN+U", "program": "dft", "energy_above_hull_meV_per_atom": 0, "magnetic_order": "antiferromagnetic"}, "notes_on_the_results": {"notes": ["A separate calculation of its harmonic spectrum, by frozen waves, found no imaginary mode at its own wavevectors.", "The remaining notes are on the crystal's structure and ground state.", "In rougher runs, whose k-points may differ, another magnetic order lies only 2.7 meV per Mn above the one that is given, and has a gap in r²SCAN+U that is about 0.4 eV narrower."]}, "run_times": {"this_property": ["r²SCAN+U relaxation in a fixed cell, 7 runs (40 atoms, 80 k-points, spin-polarised): from 63 s (3 steps) to 1.9 min (4 steps) on 16 vCPUs (AMD EPYC), summing to 10 min.", "r²SCAN+U finite-difference Γ-point phonons with their ground state, 3 runs (40 atoms, 32 k-points, spin-polarised): 27 to 28 min each on 16 vCPUs (AMD EPYC), summing to 83 min.", "Together these used 25 vCPU-hours."]}}